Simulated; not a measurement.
{"formula": "ScFe6Sn6", "space_group": "P6/mmm", "property": "vacancy", "of": {"defect": "Fe vacancy", "charge": 0}, "method": {"name": "r²SCAN supercell, relaxed in a fixed cell", "program": "dft", "known_error": "In 25 pure metals the vacancy's energy was 0.3 eV from the measured one on average and up to 1.1 eV off; no alloy or metallic compound was checked, and of magnetic compounds only two oxides, whose O vacancies were 0.3 and 0.9 eV too high."}, "notes": ["It is in an antiferromagnetic supercell of 52 atoms that repeats every 10.4 Å.", "The values leave out spin–orbit coupling.", "The remaining notes are on the crystal's structure and ground state.", "r²SCAN puts the magnetic metals Cr, Fe and Co too low in energy beside many of their compounds, so one that has been made can seem unstable, most of all where that element is among its competing phases. r²SCAN puts grey tin, the reference for Sn, about 0.1 eV per atom too far below white tin, the metal (against the real difference in Mehl et al., arXiv:2010.07168). So a metal's formation energy can be about 0.1 eV too high for each Sn atom, as our fit to measured intermetallics also finds, with a wide scatter. That changes its energy above the hull only where elemental Sn is a competing phase.", "r²SCAN can give a metal moments that are too large, or that the real one lacks, and can choose the wrong order."], "caution": "Some of these results are doubtful; see the notes after them.", "structure": {"cell": {"a": 5.367, "c": 8.91}, "sites": [["Sc", "1a", 0, 0, 0], ["Fe", "6i", 0.5, 0, 0.2467], ["Sn", "2c", "1/3", "2/3", 0], ["Sn", "2d", "1/3", "2/3", 0.5], ["Sn", "2e", 0, 0, 0.3311]], "relaxed_in": "r²SCAN", "starting_structure": "a calculated one from the Materials Project"}, "values": {"formation_energy_with_its_atom_put_in_its_element_eV": 0.63, "the_same_with_no_atom_moved_eV": 0.85, "element_as": "ferromagnetic bcc Fe (space group Im-3m)", "change_of_net_moment_muB": 3.2}, "ground_state": {"method": "r²SCAN", "program": "dft", "energy_above_hull_meV_per_atom": 51, "magnetic_order": "antiferromagnetic"}, "notes_on_the_results": {"notes": ["Relaxing moves the nearest atoms: 4 Fe by 0.08 Å outwards; 6 Sn by 0.10 Å inwards on average.", "A learned potential (PET-OMat) gave DFT its first guess, and found no other low minimum by pushing the atoms around this vacancy.", "The crystal lies above a mixture that has elemental Fe, so Fe's chemical potential in it may be above the element's, which would raise the energy by as much."]}, "run_times": {"this_property": ["The learned potential PET-OMat, relaxations of a supercell with a vacancy (51 atoms, 1 defect position): 26 s on 16 vCPUs (AMD EPYC).", "r²SCAN relaxation in a fixed cell, 2 runs (3×3×3 k-mesh, spin-polarised, 4 steps): 1.7 min (51 atoms) and 2.4 min (52 atoms) on 16 vCPUs (Intel Xeon).", "r²SCAN single point, 3 runs (spin-polarised): from 66 s (51 atoms, 3×3×3 k-mesh) to 4.6 min (51 atoms, 192 k-points) on 16 vCPUs (Intel Xeon), summing to 7.5 min.", "r²SCAN single point (13 atoms, 108 k-points, spin-polarised): 84 s on 4 vCPUs (Intel Xeon).", "Together these used 3.3 vCPU-hours.", "Its runs, timed or not, include those on the perfect crystal, but not any shared ones behind its element's energy."]}}